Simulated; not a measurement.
{"formula": "C4H4O5N", "space_group": "P-1", "property": "Bader charges", "method": {"name": "r²SCAN+rVV10, with Bader's analysis of the density", "program": "our DFT code", "known_error": "In our tests on over 100 crystals, our DFT code's and VASP's mean charges of an element differed by 0.01 e in the median, and by about 0.3 e at most, in perchlorates, where our DFT code's match a calculation with all the electrons."}, "notes": ["Sites are numbered by element in the order of the structure's list, and are given only where an element's atoms differ by 0.05 e or more.", "A Bader charge is not an oxidation state: in a salt it's usually smaller, and in an alloy it also counts how the atoms share the space.", "Our own script averages the atoms' charges, and gives any maximum of the density on a bond between two like atoms of a non-metal or metalloid to those atoms.", "The remaining notes are on the crystal's structure and ground state.", "In a crystal of molecules, the gap in r²SCAN+rVV10 was typically 35 to 45% narrower than by G₀W₀ in our tests."], "values": {"mean_charges_e": {"C": 1.2, "H": 0.66, "O": -1.23, "N": -1.26}, "charges_of_unlike_sites_e": {"C1": 0.62, "C2": 1.78, "C3": 0.63, "C4": 1.78}, "mean_basin_volumes_Å3": {"C": 6.0, "H": 1.5, "O": 16.6, "N": 14.0}}, "structure": {"cell": {"a": 5.326, "b": 6.25, "c": 8.6, "alpha": 97.36, "beta": 107.52, "gamma": 106.1}, "sites": [["C", "2i", 0.0212, 0.3128, 0.4186], ["C", "2i", 0.038, 0.0983, 0.3288], ["C", "2i", 0.1761, 0.5901, 0.6588], ["C", "2i", 0.3515, 0.6684, 0.843], ["H", "2i", 0.2745, 0.8978, 0.3407], ["H", "2i", 0.2818, 0.6728, 0.1575], ["H", "2i", 0.2821, 0.1698, 0.0029], ["H", "2i", 0.5041, 0.7032, 0.3348], ["O", "2i", 0.149, 0.012, 0.8042], ["O", "2i", 0.2543, 0.0486, 0.407], ["O", "2i", 0.246, 0.614, 0.9453], ["O", "2i", 0.3155, 0.7053, 0.2776], ["O", "2i", 0.3843, 0.2205, 0.1259], ["N", "2i", 0.1958, 0.4046, 0.5759]], "relaxed_in": "r²SCAN+rVV10", "starting_structure": "a measured one from the Crystallography Open Database"}, "ground_state": {"method": "r²SCAN+rVV10", "program": "our DFT code", "energy_above_hull_meV_per_atom": 157, "magnetic_order": "none"}, "notes_on_the_results": {"notes": ["The remaining notes are on the crystal's structure and ground state.", "Its volume ends 7% smaller than in the measured structure from which it began. The calculation leaves out thermal and zero-point expansion."]}, "run_times": {"this_property": ["Our DFT code, r²SCAN+rVV10 single point with Bader charges (28 atoms, 168 k-points): 18 s on 16 vCPUs (AMD EPYC)."]}}